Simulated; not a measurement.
{"formula": "K4U5O15(TeO3)2", "space_group": "P-1", "property": "effective masses", "method": {"name": "r²SCAN without spin–orbit coupling or phonons, as the bare bands' conductivity masses, averaged over each edge's carriers at 300 K", "program": "The DFT code and BoltzTraP2 26.3.1"}, "notes": ["A carrier's mass is the harmonic mean over directions.", "The distance to the next band is the least at one k-point, among the states within 0.1 eV of the edge.", "A density-of-states mass gives the effective density of states at 300 K, and can lie under the conductivity mass where a band isn't parabolic.", "Values are capped at 50 mₑ. A heavier mass is only rough, and the interpolation's noise can make it far too light.", "In reality an actinide's 5f bands are much changed by spin–orbit coupling and by correlation, which are left out, so the figures for any edge that is made of them are only a rough guide.", "Coordinates of k are in the reciprocal axes of the conventional cell.", "The remaining notes are on the crystal's structure and ground state.", "Where empty 5f levels set the gap, that in r²SCAN can be far narrower than a hybrid functional's, and we haven't tested it against measurement.", "With spin–orbit coupling a gap in r²SCAN is usually too narrow, so it needn't be nearer the real one than the gap without."], "caution": "Some of these results are doubtful; see the notes after them.", "values": {"electron_mass_mₑ": "over 50", "electron_masses_by_direction_mₑ": {"at 3° from b": 24, "at 11° from [101]": "over 50", "at 27° from [10−1]": "over 50"}, "electron_density_of_states_mass_mₑ": 27, "effective_density_of_conduction_states_at_300_K_per_cm3": 3.6e+21, "conduction_bottom_at": "zone-boundary point k = (0.5, 0, −0.5)", "distance_to_the_next_conduction_band_eV": 0.0, "hole_mass_mₑ": 5.4, "hole_masses_by_direction_mₑ": {"at 2° from a": 3.4, "at 10° from the normal to the ac plane": 4.1, "normal to the ab plane": 50}, "hole_density_of_states_mass_mₑ": 4.6, "effective_density_of_valence_states_at_300_K_per_cm3": 2.5e+20, "valence_top_at": "Γ", "distance_to_the_next_valence_band_eV": 0.22}, "structure": {"cell": {"a": 6.952, "b": 7.137, "c": 11.455, "alpha": 99.78, "beta": 94.39, "gamma": 100.15}, "sites": [["K", "2i", 0.3017, 0.1604, 0.7332], ["K", "2i", 0.4379, 0.7059, 0.9157], ["U", "1a", 0, 0, 0], ["U", "2i", 0.126, 0.5696, 0.1803], ["U", "2i", 0.2241, 0.1242, 0.3153], ["Te", "2i", 0.3189, 0.6821, 0.4846], ["O", "1c", 0, 0.5, 0], ["O", "2i", 0.0089, 0.8707, 0.6235], ["O", "2i", 0.0832, 0.8755, 0.1625], ["O", "2i", 0.1164, 0.4738, 0.7649], ["O", "2i", 0.1319, 0.2468, 0.1514], ["O", "2i", 0.2367, 0.8249, 0.3738], ["O", "2i", 0.2477, 0.0089, 0.9513], ["O", "2i", 0.2926, 0.4715, 0.3571], ["O", "2i", 0.3765, 0.6163, 0.1331], ["O", "2i", 0.4115, 0.2292, 0.5094], ["O", "2i", 0.468, 0.1231, 0.266]], "relaxed_in": "r²SCAN", "starting_structure": "a calculated one from the Materials Project"}, "ground_state": {"method": "r²SCAN", "program": "dft", "energy_above_hull_meV_per_atom": 0, "magnetic_order": "none"}, "notes_on_the_results": {"notes": ["The conduction band comes within 0.02 eV of its bottom at Γ too.", "Electrons, whose edge lies at the zone-boundary point k = (0.5, 0, −0.5): 24.0 mₑ at 3° from b, 160 at 11° from [101] and 2200 at 27° from [10−1], with a harmonic mean of 62. Their band comes within 0.02 eV of that edge at Γ, where the gap counts as direct. Their density-of-states mass, with all bands and valleys, is 27.3 mₑ. At the edge's own wavevector, the next band lies 0.01 eV higher. Among the states within 0.1 eV of the edge, that vertical distance falls to zero.", "The remaining notes are on the crystal's structure and ground state.", "The ground state's band edges weren't searched for again with spin–orbit coupling, so its gap with that may be too wide."], "on_the_method": {"known_error": "We have no test on bands as narrow as its electrons' and holes', whose masses depend strongly on the functional, and whose real carriers often hop as small polarons."}}, "run_times": {"this_property": ["r²SCAN single point with band energies, 5 runs (32 atoms, 18 k-points): from 23 s (bands at 64 k-points) to 66 s (bands at 320 k-points) on 16 vCPUs (AMD EPYC), summing to 3.7 min.", "BoltzTraP2, band interpolation and Boltzmann transport (32 atoms, 15 bands, 384 irreducible k-points): 7 s on 4 vCPUs (AMD EPYC).", "Together these used 60 vCPU-minutes."]}}